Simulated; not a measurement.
{"material": "amorphous SiO₂/largely crystalline HfO₂ with an oxide layer of 75% Mg and 25% B", "family": "dipole layers between amorphous silica and largely crystalline hafnia", "design": {"dopant": "Mg", "codopant": "B", "share": 25}, "added_cations_1e14_per_cm2": {"B": 1.81, "Mg": 5.44}, "method": "Learned potentials made this structure. NEP89 quenched the two films, and PET-MAD relaxed them, and then, with every mass set to 25 u, melted the middle of the stack at 5000 K, held it at 3200 K for 4.5 ps, cooled it to 1400 K in 9 ps and then to 100 K, and relaxed it. r²SCAN at 500 eV (PAW, Γ point, dipole correction) then relaxed it for up to 12 steps, towards 0.12 eV/Å. Atoms tagged 0 stayed where the potentials put them, and those tagged 2 moved as one body. The undoped stacks' and crystalline oxides' values were calculated beforehand in the DFT code, with the same PAW files. A threshold shift is the vacuum step of a blank, which is the same stack with a layer of HfO₂, less this stack's.", "check_against_measurements": "This method missed its check: for six elements, differences between mean shifts were 0.32 V off, where 0.25 was allowed and predicting no change gives 0.44. That supports a large change's direction, and not its size. The other quantities are unchecked.", "limits": "There is no silicon channel, gate metal or fixed charge, and the layer was put at the interface by hand. The potentials have no explicit long-range electrostatics. PET-MAD's energies favour large dipoles more than r²SCAN's do, so it probably exaggerates differences between layers. The slab's free faces can set its gap. The melt's height is fixed by an assumed volume for each oxide, which the added thickness mostly repeats.", "note": "This is one small glass. Its step scatters from glass to glass by 0.6 to 1.2 V, depending on the layer, so only the mean of many is a prediction. A state's shares are as the DFT code divides it among the atoms, and another division would give other shares.", "zero_of_the_shifts": "The blank only adds HfO₂ to HfO₂, which should shift nothing, yet its vacuum step lies 0.26 ± 0.05 V from that of the stack with no layer, for an unknown cause. So the zero of these shifts is unsure by about that much, and those from the blank were mostly more negative than the measured ones. This layer's mean shift is negative from the blank and positive from the stack with no layer, so the calculation doesn't show which way it moves a threshold.", "threshold_shift_of_all_cells_V": {"mean": -0.248, "standard_error": 0.075, "cells": 127, "mean_from_the_stack_with_no_layer": 0.017}, "r2SCAN": {"vacuum_step_hafnia_less_silica_eV": -0.866, "slab_gap_eV": 3.876, "highest_filled_state_shares": {"Si": 0.0, "O": 0.95, "Hf": 0.04, "Mg": 0.01, "B": 0.0}, "lowest_empty_state_shares": {"Si": 0.06, "O": 0.47, "Hf": 0.42, "Mg": 0.05, "B": 0.01}, "threshold_shift_V": -0.527, "largest_force_left_eV_per_angstrom": 0.071, "dopants": {"B": {"effective_coordination_number": 2.94, "oxygen_bond_angstrom": 1.369, "share_of_its_oxygens_on_Si": 0.67, "share_of_its_oxygens_on_Hf": 0.33}, "Mg": {"effective_coordination_number": 3.96, "oxygen_bond_angstrom": 2.023, "share_of_its_oxygens_on_Si": 0.45, "share_of_its_oxygens_on_Hf": 0.77}}, "Si_O_Si_bridges": 39, "oxygens_on_one_Si": 18, "O_O_bonds": 0}, "structure_from_the_learned_potentials": {"cell_angstrom": [10.5, 10.5, 28.0], "elements": "Si O O O O O O O O O Si Si O Si O O O O O Si O O Si Si Si O O Si O O O O O Si Si Si Si O O O Si O Si O O Si O Si O O O O O O O Si Si O O Si O Si Si O O Si O O O O O Si Hf Hf O Hf Hf O O O Hf O Hf O O O O O O O O O O O Hf Hf O O O O O O O O O O O Hf O O O Hf O Hf Hf O Hf O O Hf O Hf Hf O O Hf O O Hf O O Hf Hf O Hf O O O Hf O Hf O O Hf O Mg O Mg O O O Mg O Mg O B O Mg B Mg O", "tags": "01001000000011111010000110011010001111010101011010101011001001100001111011121212221222222221112211222112122112121211121212221112211121211112122111111111111111111", "positions_angstrom": [[1.001, 0.464, 6.185], [0.585, 8.959, 9.901], [0.733, 9.462, 5.558], [10.414, 1.648, 5.843], [2.728, 7.414, 10.006], [9.079, 9.995, 8.522], [3.467, 5.588, 7.397], [7.79, 6.24, 5.197], [2.524, 7.428, 5.572], [0.857, 7.606, 7.51], [3.625, 1.691, 6.648], [9.263, 5.832, 5.779], [10.131, 2.294, 12.164], [2.182, 4.2, 14.095], [7.59, 2.556, 12.885], [8.949, 4.583, 11.811], [7.373, 6.762, 11.722], [1.061, 4.887, 7.746], [2.511, 9.396, 14.513], [0.24, 6.236, 8.139], [2.949, 3.075, 7.135], [9.174, 3.035, 7.876], [0.988, 7.881, 5.907], [7.526, 5.321, 11.121], [4.582, 0.841, 12.038], [4.939, 6.402, 5.248], [7.831, 2.153, 5.819], [10.343, 0.761, 11.616], [0.259, 6.38, 9.748], [4.55, 7.909, 7.329], [4.676, 1.276, 10.414], [6.599, 3.22, 7.876], [0.977, 0.293, 7.791], [2.572, 4.368, 8.009], [8.694, 2.932, 11.751], [0.126, 10.26, 9.038], [1.181, 7.556, 10.432], [7.449, 9.126, 10.439], [10.41, 6.859, 5.187], [4.539, 7.716, 11.888], [3.802, 6.824, 6.364], [8.161, 2.548, 10.252], [9.294, 2.764, 6.253], [7.74, 4.904, 9.552], [5.089, 1.95, 5.981], [4.257, 7.869, 10.327], [2.85, 4.063, 9.539], [7.906, 3.385, 8.854], [3.015, 0.861, 12.433], [3.947, 0.714, 7.882], [2.812, 7.345, 16.251], [9.305, 6.053, 7.404], [0.54, 10.362, 12.765], [6.349, 5.993, 7.359], [4.904, 2.416, 12.564], [6.169, 3.356, 12.936], [7.565, 9.588, 8.852], [6.233, 4.165, 5.422], [0.933, 7.25, 11.997], [6.339, 5.727, 5.752], [6.504, 0.295, 8.627], [4.904, 0.296, 9.11], [2.976, 8.924, 16.013], [2.498, 0.951, 5.737], [7.126, 8.416, 7.834], [6.422, 2.822, 6.289], [9.533, 4.225, 5.527], [8.864, 0.25, 11.296], [5.436, 7.027, 9.571], [5.506, 10.169, 12.562], [4.443, 9.375, 9.723], [5.906, 7.376, 8.064], [0.674, 0.541, 17.546], [1.592, 3.517, 18.571], [0.006, 7.854, 15.005], [8.778, 7.054, 22.384], [5.582, 6.596, 19.012], [1.774, 8.308, 20.8], [3.485, 9.551, 19.186], [1.777, 0.334, 20.995], [3.527, 9.72, 21.284], [5.276, 8.308, 20.802], [7.059, 6.893, 16.385], [0.03, 5.904, 22.808], [3.526, 3.097, 22.755], [8.777, 5.582, 20.998], [0.027, 8.344, 22.757], [5.275, 3.058, 20.799], [7.023, 3.096, 22.754], [7.026, 8.347, 22.759], [3.528, 0.657, 22.808], [0.166, 9.564, 19.176], [3.607, 4.066, 19.014], [3.513, 6.786, 18.839], [3.527, 4.469, 21.284], [0.027, 9.719, 21.286], [0.358, 0.43, 15.494], [5.807, 8.118, 17.687], [0.027, 3.096, 22.753], [7.026, 0.657, 22.813], [1.777, 3.059, 20.799], [8.286, 8.444, 16.556], [9.096, 0.137, 17.445], [3.528, 5.906, 22.811], [10.385, 1.919, 18.846], [8.776, 8.308, 20.802], [5.279, 0.333, 20.994], [8.482, 1.432, 18.892], [4.735, 3.334, 16.386], [5.276, 5.583, 20.995], [7.659, 2.92, 18.0], [7.026, 9.719, 21.288], [0.17, 7.322, 17.96], [1.778, 7.054, 22.382], [5.138, 9.968, 18.17], [7.74, 6.891, 18.631], [0.203, 6.235, 16.183], [8.776, 0.332, 20.999], [10.433, 4.519, 19.206], [5.277, 1.804, 22.382], [8.792, 5.661, 16.46], [8.777, 1.805, 22.384], [5.276, 7.054, 22.384], [7.025, 5.908, 22.808], [7.255, 9.927, 19.16], [6.275, 8.138, 12.804], [6.665, 4.749, 19.269], [0.027, 0.657, 22.809], [1.778, 1.806, 22.382], [5.52, 5.645, 17.214], [1.589, 4.924, 17.086], [1.954, 8.05, 18.719], [7.025, 4.47, 21.283], [2.045, 1.931, 17.485], [0.028, 4.47, 21.283], [6.35, 7.375, 14.594], [5.483, 1.382, 18.335], [8.052, 9.138, 12.781], [8.846, 8.6, 18.502], [1.78, 5.584, 20.992], [1.799, 0.785, 14.104], [3.523, 8.348, 22.754], [8.776, 3.058, 20.8], [5.487, 3.314, 18.264], [0.48, 0.916, 10.147], [1.071, 8.394, 13.518], [5.856, 3.972, 14.387], [3.458, 5.642, 16.991], [0.91, 5.207, 14.382], [6.275, 4.429, 11.723], [2.203, 4.262, 12.458], [9.483, 9.491, 15.487], [1.973, 2.668, 14.539], [8.583, 4.892, 18.467], [3.599, 4.691, 14.817], [4.736, 3.951, 15.209], [1.861, 9.416, 17.152], [0.46, 5.342, 12.362], [8.126, 9.645, 11.545], [3.291, 3.268, 11.156], [4.278, 9.803, 16.37]]}, "structure_after_r2SCAN": {"cell_angstrom": [10.5, 10.5, 28.0], "elements": "Si O O O O O O O O O Si Si O Si O O O O O Si O O Si Si Si O O Si O O O O O Si Si Si Si O O O Si O Si O O Si O Si O O O O O O O Si Si O O Si O Si Si O O Si O O O O O Si Hf Hf O Hf Hf O O O Hf O Hf O O O O O O O O O O O Hf Hf O O O O O O O O O O O Hf O O O Hf O Hf Hf O Hf O O Hf O Hf Hf O O Hf O O Hf O O Hf Hf O Hf O O O Hf O Hf O O Hf O Mg O Mg O O O Mg O Mg O B O Mg B Mg O", "tags": "01001000000011111010000110011010001111010101011010101011001001100001111011121212221222222221112211222112122112121211121212221112211121211112122111111111111111111", "positions_angstrom": [[1.001, 0.464, 6.185], [0.595, 9.041, 9.888], [0.733, 9.462, 5.558], [10.414, 1.648, 5.843], [2.702, 7.449, 9.799], [9.079, 9.995, 8.522], [3.467, 5.588, 7.397], [7.79, 6.24, 5.197], [2.524, 7.428, 5.572], [0.857, 7.606, 7.51], [3.625, 1.691, 6.648], [9.263, 5.832, 5.779], [10.13, 2.363, 12.14], [2.072, 4.358, 13.954], [7.63, 2.738, 12.942], [8.971, 4.687, 11.736], [7.36, 6.833, 11.624], [1.061, 4.887, 7.746], [2.486, 9.65, 14.318], [0.24, 6.236, 8.139], [2.949, 3.075, 7.135], [9.174, 3.035, 7.876], [0.988, 7.881, 5.907], [7.539, 5.39, 11.03], [4.528, 0.966, 11.999], [4.939, 6.402, 5.248], [7.831, 2.153, 5.819], [10.303, 0.852, 11.531], [0.23, 6.434, 9.741], [4.55, 7.909, 7.329], [4.699, 1.338, 10.373], [6.599, 3.22, 7.876], [0.977, 0.293, 7.791], [2.572, 4.368, 8.009], [8.697, 3.045, 11.762], [0.105, 10.307, 9.02], [1.2, 7.625, 10.347], [7.444, 9.172, 10.471], [10.41, 6.859, 5.187], [4.392, 7.714, 11.805], [3.802, 6.824, 6.364], [8.154, 2.6, 10.276], [9.294, 2.764, 6.253], [7.778, 4.935, 9.476], [5.089, 1.95, 5.981], [4.199, 7.884, 10.235], [2.825, 4.042, 9.53], [7.906, 3.385, 8.854], [2.926, 1.201, 12.257], [3.947, 0.714, 7.882], [2.746, 7.653, 16.125], [9.305, 6.053, 7.404], [0.574, 10.407, 12.563], [6.349, 5.993, 7.359], [4.998, 2.441, 12.595], [6.175, 3.49, 12.886], [7.565, 9.588, 8.852], [6.233, 4.165, 5.422], [1.041, 7.342, 11.907], [6.339, 5.727, 5.752], [6.504, 0.295, 8.627], [4.91, 0.324, 9.108], [2.907, 9.228, 15.839], [2.498, 0.951, 5.737], [7.126, 8.416, 7.834], [6.422, 2.822, 6.289], [9.533, 4.225, 5.527], [8.811, 0.338, 11.31], [5.426, 7.039, 9.561], [5.35, 10.204, 12.491], [4.449, 9.4, 9.7], [5.906, 7.376, 8.064], [0.29, 0.677, 17.19], [1.335, 3.62, 18.205], [-0.124, 7.944, 14.658], [8.539, 7.168, 22.032], [5.31, 6.746, 18.702], [1.535, 8.422, 20.447], [3.307, 9.695, 18.85], [1.538, 0.447, 20.642], [3.288, 9.834, 20.931], [5.037, 8.422, 20.449], [6.859, 6.997, 16.122], [-0.209, 6.018, 22.455], [3.288, 3.211, 22.402], [8.538, 5.695, 20.646], [-0.212, 8.458, 22.404], [5.036, 3.172, 20.446], [6.784, 3.21, 22.402], [6.787, 8.46, 22.407], [3.289, 0.771, 22.456], [-0.064, 9.706, 18.801], [3.381, 4.13, 18.62], [3.274, 6.889, 18.585], [3.288, 4.583, 20.931], [-0.212, 9.833, 20.934], [0.016, 0.504, 15.105], [5.547, 8.261, 17.383], [-0.212, 3.21, 22.4], [6.787, 0.771, 22.46], [1.538, 3.173, 20.446], [8.096, 8.572, 16.158], [8.734, 0.311, 17.166], [3.288, 6.02, 22.458], [10.08, 2.078, 18.483], [8.537, 8.422, 20.449], [5.04, 0.447, 20.642], [8.122, 1.659, 18.516], [4.654, 3.292, 16.059], [5.037, 5.697, 20.642], [7.531, 3.226, 17.577], [6.787, 9.833, 20.936], [-0.025, 7.481, 17.605], [1.539, 7.167, 22.029], [5.038, 10.134, 17.968], [7.524, 7.027, 18.231], [-0.047, 6.364, 15.882], [8.537, 0.446, 20.646], [10.212, 4.665, 18.853], [5.038, 1.918, 22.029], [8.564, 5.776, 16.106], [8.538, 1.918, 22.031], [5.037, 7.168, 22.032], [6.786, 6.021, 22.456], [7.013, 9.934, 18.855], [6.15, 8.214, 12.614], [6.434, 4.904, 18.938], [-0.212, 0.77, 22.456], [1.539, 1.92, 22.029], [5.273, 5.743, 16.901], [1.375, 5.099, 16.774], [1.758, 8.232, 18.345], [6.786, 4.584, 20.931], [1.686, 2.063, 17.039], [-0.211, 4.584, 20.93], [6.088, 7.49, 14.361], [5.704, 1.531, 18.139], [8.003, 9.25, 12.838], [8.627, 8.762, 18.118], [1.54, 5.698, 20.639], [1.617, 0.972, 13.997], [3.284, 8.461, 22.401], [8.537, 3.172, 20.447], [5.328, 3.462, 17.944], [0.382, 1.036, 10.051], [1.158, 8.518, 13.381], [5.746, 4.299, 14.203], [3.223, 5.827, 16.721], [0.792, 5.357, 14.167], [6.313, 4.465, 11.6], [2.145, 4.38, 12.326], [9.118, 9.478, 14.744], [1.835, 2.842, 14.405], [8.377, 5.045, 18.133], [3.465, 4.868, 14.713], [4.631, 4.116, 15.017], [1.689, 9.7, 16.855], [0.437, 5.471, 12.17], [8.104, 9.727, 11.576], [3.052, 3.133, 11.141], [4.187, 10.144, 16.171]]}, "run_times": ["melt and quench of 2 cells with the learned potential PET-MAD, 64 runs (161 atoms): 2,740 to 5,607 s each on 4 vCPUs (AMD EPYC, Intel Xeon).", "r²SCAN relaxation, 128 runs (161 atoms): 110 to 922 s each on 16 vCPUs (AMD EPYC, Intel Xeon).", "HSE06 single point, 4 runs (161 atoms): 529 to 701 s each on 16 vCPUs (AMD EPYC, Intel Xeon)."]}